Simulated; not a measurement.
{"formula": "TlVO(SO4)2", "space_group": "P2_12_12_1", "property": "Bader charges", "method": {"name": "r²SCAN, with Bader's analysis of the density", "program": "our DFT code", "known_error": "In our tests on over 100 crystals, our DFT code's and VASP's mean charges of an element differed by 0.01 e in the median, and by about 0.3 e at most, in perchlorates, where our DFT code's match a calculation with all the electrons."}, "notes": ["Sites are numbered by element in the order of the structure's list, and are given only where an element's atoms differ by 0.05 e or more.", "A Bader charge is not an oxidation state: in a salt it's usually smaller, and in an alloy it also counts how the atoms share the space.", "Our own script averages the atoms' charges, and gives any maximum of the density on a bond between two like atoms of a non-metal or metalloid to those atoms.", "The values leave out spin–orbit coupling.", "The remaining notes are on the crystal's structure and ground state.", "The gap in r²SCAN is typically 20 to 30% too narrow, by our tests."], "values": {"mean_charges_e": {"Tl": 0.91, "V": 2.35, "S": 4.07, "O": -1.27}, "charges_of_unlike_sites_e": {"O1": -1.33, "O2": -1.32, "O3": -1.3, "O4": -1.28, "O5": -1.39, "O6": -1.38, "O7": -0.61, "O8": -1.39, "O9": -1.4}, "mean_basin_volumes_Å3": {"Tl": 31.1, "V": 6.6, "S": 3.6, "O": 15.5}}, "structure": {"cell": {"a": 4.945, "b": 8.846, "c": 16.95}, "sites": [["Tl", "4a", 0.2254, 0.0865, 0.4446], ["V", "4a", 0.2471, 0.1692, 0.1918], ["S", "4a", 0.2436, 0.3755, 0.9255], ["S", "4a", 0.2467, 0.7706, 0.1991], ["O", "4a", 0.0214, 0.1928, 0.2855], ["O", "4a", 0.026, 0.9156, 0.6116], ["O", "4a", 0.0463, 0.3327, 0.7383], ["O", "4a", 0.0533, 0.5866, 0.3601], ["O", "4a", 0.2079, 0.2327, 0.6151], ["O", "4a", 0.2138, 0.5176, 0.4889], ["O", "4a", 0.2437, 0.336, 0.163], ["O", "4a", 0.2409, 0.7821, 0.445], ["O", "4a", 0.2459, 0.0828, 0.7371]], "relaxed_in": "r²SCAN", "starting_structure": "a calculated one from the Materials Cloud three-dimensional crystals database, as copied in the data set Massive Atomic Diversity"}, "ground_state": {"method": "r²SCAN", "program": "our DFT code", "energy_above_hull_meV_per_atom": 0, "magnetic_order": "none"}, "run_times": {"this_property": ["Our DFT code, r²SCAN single point with Bader charges (52 atoms, 60 k-points): 77 s on 16 vCPUs (AMD EPYC)."]}}